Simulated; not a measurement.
{"formula": "Zr5MnSb3", "space_group": "P-62m", "property": "vacancy", "of": {"defect": "Sb vacancy", "charge": 0}, "method": {"name": "r²SCAN supercell, relaxed in a fixed cell", "program": "dft", "known_error": "In 25 pure metals the vacancy's energy was 0.3 eV from the measured one on average and up to 1.1 eV off; no alloy or metallic compound was checked, and of magnetic compounds only two oxides, whose O vacancies were 0.3 and 0.9 eV too high."}, "notes": ["An element's sites are numbered in the order in which the structure lists them.", "The values leave out spin–orbit coupling.", "The remaining notes are on the crystal's structure and ground state.", "r²SCAN can give a metal moments that are too large, or that the real one lacks, and can choose the wrong order."], "structure": {"cell": {"a": 8.689, "c": 5.826}, "sites": [["Zr", "3f", 0.2555, 0, 0], ["Zr", "3g", 0.7137, 0, 0.5], ["Zr", "4h", "1/3", "2/3", 0.2518], ["Mn", "2e", 0, 0, 0.2854], ["Sb", "3f", 0.6093, 0, 0], ["Sb", "3g", 0.3725, 0, 0.5]], "relaxed_in": "r²SCAN", "starting_structure": "a calculated one from the Materials Cloud three-dimensional crystals database, as copied in the data set Massive Atomic Diversity"}, "values": {"formation_energy_with_its_atom_put_in_its_element_eV": null, "element_as": null, "change_of_net_moment_muB": null}, "ground_state": {"method": "r²SCAN", "program": "dft", "energy_above_hull_meV_per_atom": 56, "magnetic_order": "antiferromagnetic"}, "notes_on_the_results": {"notes": ["Its energy isn't settled. Of the 50 atoms over 5.2 Å away, it moves 2 by more than the 0.5 Å that is allowed. The largest such move is Mn's 0.65 Å, so the supercell may be too small for it, or the crystal unstable. In a supercell of 72 atoms that repeats every 10.5 Å, the calculation gave 3.52 eV for the vacancy on Sb2, against rhombohedral Sb (space group R-3m). A lone vacancy's energy in this crystal may be very different, so nothing here counts as a value. A learned potential (PET-OMat) gave DFT its first guess.", "The remaining notes are on the crystal's structure and ground state.", "The crystal's relaxation began in space group P6_3/mcm with 18 atoms in the primitive cell, and didn't keep that symmetry.", "Against the structure on which the magnetic orders were first compared, the lowest one's relaxation shifts atoms by up to 0.21 Å."]}, "run_times": {"this_property": ["The learned potential PET-OMat, relaxations of a supercell with a vacancy (71 atoms, 4 defect positions): 43 s on 16 vCPUs (Intel Xeon).", "r²SCAN relaxation in a fixed cell, 7 runs (15 k-points, spin-polarised): from 6.1 min (71 atoms, 5 steps) to 42 min (71 atoms, 25 steps) on 16 vCPUs (Intel Xeon), summing to 2.2 h.", "r²SCAN single point, 6 runs (spin-polarised): from 1.7 min (36 atoms, 30 k-points) to 7.8 min (36 atoms, 240 k-points) on 16 vCPUs (Intel Xeon), summing to 29 min.", "r²SCAN single point, 2 runs (71 atoms, 120 k-points, spin-polarised): 6.8 to 18 min each on 32 vCPUs.", "Together these used 56 vCPU-hours.", "Its runs, timed or not, include those on the perfect crystal, but not any shared ones behind its element's energy."]}}